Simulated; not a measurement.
{"formula": "BaAgNpO5", "space_group": "C2/c", "property": "band gap", "method": {"name": "HSE06, without phonons or spin–orbit coupling, but for the values that name the coupling", "program": "dft", "known_error": "In our three tests on gaps that end in an empty f level, HSE06 without spin–orbit coupling lay 0 to 1.1 eV above the measured optical gap."}, "notes": ["HSE06's band edges were sought on its k-mesh, at points where the ground state's bands lie at or near their edges, and where its own levels pointed to a narrower gap. So a place that symmetry doesn't fix is usually taken from those bands, and is only rough.", "The change that spin–orbit coupling makes to the gap is from HSE06 made self-consistent with it.", "Coordinates of k are in the reciprocal axes of the conventional cell."], "values": {"band_gap_eV": 2.41, "gap_type": "indirect, but nearly direct", "valence_top_at": "near k = (0.56, 0, −0.31)", "conduction_bottom_at": "zone-boundary point k = (0.5, 0.5, −0.5)", "least_direct_gap_eV": 2.43, "least_direct_gap_at": "near k = (0.56, 0, −0.31)", "band_gap_with_spin_orbit_eV": 2.09, "gap_type_with_spin_orbit": "indirect", "least_direct_gap_with_spin_orbit_eV": 2.16}, "structure": {"cell": {"a": 7.8, "b": 9.948, "c": 8.154, "beta": 116.14}, "sites": [["Ag", "4e", 0, 0.0178, 0.25], ["Ba", "4e", 0, 0.4283, 0.25], ["Np", "4c", 0.25, 0.25, 0], ["O", "4e", 0, 0.7038, 0.25], ["O", "8f", 0.0939, 0.2005, 0.1133], ["O", "8f", 0.2194, 0.4444, 0.0614]], "relaxed_in": "r²SCAN", "starting_structure": "a calculated one from the Alexandria database"}, "ground_state": {"method": "r²SCAN", "program": "dft", "energy_above_hull_meV_per_atom": 97, "band_gap_eV": 0.87, "band_gap_with_spin_orbit_eV": 0.68, "magnetic_order": "none"}, "run_times": {"this_property": ["HSE06 single point with band energies, 2 runs (16 atoms): 96 s (18 k-points, bands at 3 k-points) and 6.7 min (63 k-points, bands at 6 k-points) on 16 vCPUs (Intel Xeon).", "HSE06+SOC single point with band energies (16 atoms, 18 k-points, bands at 3 k-points): 11 min on 16 vCPUs (Intel Xeon).", "Together these used 5.2 vCPU-hours."]}}